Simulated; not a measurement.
{"formula": "Ca2CuIrO6", "space_group": "P-1", "property": "altermagnetism and spin splitting", "method": {"name": "r²SCAN+U (U = 3 eV on Cu)", "program": "dft", "known_error": "Its classing of a given order agreed with a second analysis for all 137 antiferromagnets in our tests, so it is as sure as the calculated order and structure."}, "notes": ["In the calculated order, spins are opposed in all of the Cu–Ir pairs at 3.73 Å and in none at 4.19 Å. The real crystal's pattern can be another.", "The values leave out spin–orbit coupling.", "The remaining notes are on the crystal's structure and ground state.", "With spin–orbit coupling a gap in r²SCAN+U is usually too narrow, so it needn't be nearer the real one than the gap without.", "The magnetic orders were compared without spin–orbit coupling, which is strong on Ir, and can change which is lowest.", "r²SCAN+U can choose the wrong magnetic order, or give one to a crystal that really has none.", "Where Cu is beyond divalent, the gap and the moments can be false: r²SCAN with a U gave both to LaCuO₃, whose films are paramagnetic metals (Wang et al., arXiv:2504.07369, 2025)."], "caution": "The crystal's structure or ground state is in some doubt; see the notes after the results.", "structure": {"cell": {"a": 5.24, "b": 5.309, "c": 5.575, "alpha": 118.41, "beta": 117.17, "gamma": 90}, "sites": [["Ca", "2i", 0.2346, 0.7259, 0.4602], ["Cu", "1a", 0, 0, 0], ["Ir", "1e", 0.5, 0.5, 0], ["O", "2i", 0.1824, 0.6836, 0.9871], ["O", "2i", 0.2377, 0.2067, 0.5551], ["O", "2i", 0.3625, 0.2681, 0.1237]], "relaxed_in": "r²SCAN+U (U = 3 eV on Cu)", "starting_structure": "a calculated one from the Alexandria database"}, "values": {"is_altermagnet": false, "largest_spin_moment_within_a_sphere_μB": 1.09}, "ground_state": {"method": "r²SCAN+U", "program": "dft", "energy_above_hull_meV_per_atom": 28, "magnetic_order": "antiferromagnetic"}, "notes_on_the_results": {"notes": ["It isn't an altermagnet, since a translation takes one spin's atoms to the other's, which makes the two spins' bands the same at every k-point. None of the orders that were searched is one.", "The remaining notes are on the crystal's structure and ground state.", "Another structure of this formula, one from the Materials Project in space group P2_1/c, lies 26 meV per atom below the crystal.", "The crystal has moments on Ir, which has no U, and in our tests on such compounds the gap in r²SCAN+U was typically a third of HSE06's."]}}